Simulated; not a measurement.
{"formula": "LaAs2", "space_group": "P2_1/c", "property": "point defect", "of": {"defect": "Ge on As's site", "site": ["As", "4e", 0.284, 0.6228, 0.4506]}, "method": {"name": "DD-RSH-CAM supercell at one k-point, with the atoms held where r²SCAN+rVV10 left them after a search in PBEsol, and corrected for its size", "program": "VASP 6.6.1, with our DFT code for the band gap and the permittivities, our DFT code for the step to the valence-band top, and pydefect 0.10.1 for the correction", "known_error": "Four deep acceptors' levels were 0.4 to 1.2 eV deeper than measured. Any check of this hybrid's levels against measurement, here or in the notes, used r²SCAN's step from the supercell's highest filled level to the valence-band top. None was repeated with the hybrid's own step, which is used here. That step is calculated in our DFT code, and is taken to be the same in VASP."}, "notes": ["Only the nearest neighbours are listed, so longer bonds may be left out."], "caution": "Some of these results are doubtful; see the notes after them.", "structure": {"cell": {"a": 4.24, "b": 6.935, "c": 10.683, "beta": 106.6}, "sites": [["La", "4e", 0.0877, 0.1847, 0.361], ["As", "4e", 0.284, 0.6228, 0.4506], ["As", "4e", 0.4649, 0.15, 0.6704]], "relaxed_in": "r²SCAN+rVV10", "starting_structure": "a calculated one from the Materials Project"}, "values": {"host_band_gap_eV": 0.25, "stable_charges": [0, -1], "transition_levels": [{"charges": "0/-1", "above_valence_band_eV": 0.07, "below_conduction_band_eV": 0.18}]}, "ground_state": {"method": "r²SCAN+rVV10", "program": "our DFT code", "energy_above_hull_meV_per_atom": 0, "magnetic_order": "none"}, "notes_on_the_results": {"notes": ["Charges from +1 to −1 were calculated, in a supercell of 48 atoms whose images lie 11.0 Å apart. There, at one mean-value k-point, away from Γ, VASP relaxed ten defect structures with PBEsol, and then, with r²SCAN+rVV10, the best at each charge that the defect held. A relaxation stops, often at its first step in the second functional, once it is predicted to gain under 4 meV more in the first or 8 meV in the second, and that gain is counted. One that runs out of steps may have up to 50 meV left. The size correction (after Kumagai and Oba) uses a static permittivity of 19 to 27 by axis. Of two sites it is on the one that is lowest at a charge of −1, by 0.41 eV in PBEsol. Its other charges were started only there, and on another site its levels may differ.", "VASP then ran DD-RSH-CAM on three of the defect's structures and on the perfect cell, with the atoms held. Those are the states that were stable in r²SCAN or might become so, and the hybrid hasn't tested any other charge. The valence-band top is the perfect cell's highest level, moved by DD-RSH-CAM's own step from its k-point to the true top, and the gap of 0.3 eV is DD-RSH-CAM's by our DFT code. The step from the perfect cell's highest filled level to the valence-band top is 0.55 eV, by two DD-RSH-CAM runs in our DFT code on r²SCAN+rVV10's structures: the perfect supercell at its one k-point, and the crystal's own cell on a k-mesh. Having only one k-point shifts that level, usually downwards through the exact exchange, and counting the step from it cancels that error. DD-RSH-CAM's share of exact exchange falls from 100% at short range to 6% at long range, which is the inverse of the crystal's electronic permittivity, and is half way between at 0.4 Å.", "As the Fermi level rises through the gap, the defect's charge goes from 0 to −1. (0/−1) lies 0.07 eV above the valence-band top and 0.18 eV below the conduction-band bottom. No positive state was found to be stable in the gap (though the crossing (+1/0) lies only 0.13 eV inside the valence band).", "Counting from the valence-band top, the study from r²SCAN+rVV10's energies, in HSE06's gap of 0.4 eV, has (0/−1) at 0.14 eV. That puts (0/−1) 0.26 eV below HSE06's conduction-band bottom.", "At a charge of −1, it has 2 As at 2.53 Å, where As had 2 As at 2.46 to 2.50 Å. At a charge of 0, with one unpaired electron and 35% of the atoms' spin on one Ge, it has 2 As at 2.47 to 2.52 Å, where As had 2 As at 2.46 to 2.50 Å.", "Much of the conduction-band bottom lies on La, whose 4f levels r²SCAN+rVV10 misplaces, so the defect's levels are less sure than usual.", "The remaining notes are on the crystal's structure and ground state.", "In r²SCAN+rVV10, a gap as narrow as this crystal's is often half the real one, or less."]}, "run_times": {"this_property": ["Our DFT code, r²SCAN DFPT permittivity and Born charges with their ground state (12 atoms, 72 k-points, further k-points of its own for the field's response): 2.2 min on 16 vCPUs (AMD EPYC).", "Our DFT code, RPA@r²SCAN dielectric matrix at one q-point with its ground state (12 atoms, 2 k-points, 1,256 empty bands, 150 eV screening cutoff): 40 s on 16 vCPUs (Intel Xeon).", "Our DFT code, DD-RSH-CAM single point (12 atoms, 48 k-points): 4.4 min on 16 vCPUs (Intel Xeon).", "Our DFT code, DD-RSH-CAM's screened stand-in single point with band energies (12 atoms, 48 k-points, bands at 7 k-points): 6.2 min on 16 vCPUs (Intel Xeon).", "Our DFT code, r²SCAN single point, 2 runs (12 atoms): 11 s (36 k-points) and 24 s (126 k-points) on 4 vCPUs (AMD EPYC).", "Our DFT code, r²SCAN single point with band energies, 2 runs (12 atoms, 72 k-points): 12 s (bands at 47 k-points) and 20 s (bands at 157 k-points) on 16 vCPUs (AMD EPYC).", "Our DFT code, r²SCAN single point with band energies (12 atoms, 72 k-points, bands at 10 k-points): 15 s on 4 vCPUs (AMD EPYC).", "Our DFT code, HSE06 single point with band energies (12 atoms, 48 k-points, bands at 7 k-points): 5.4 min on 16 vCPUs (Intel Xeon).", "Our DFT code, r²SCAN single point with band energies (12 atoms, 72 k-points, bands at 4 k-points): 26 s on 4 vCPUs (Intel Xeon).", "Our DFT code, r²SCAN DFPT Γ-point phonons, permittivity and Born charges with their ground state (12 atoms, 72 k-points, further k-points of its own for the field's response): 2.4 min on 16 vCPUs (Intel Xeon).", "pydefect, finite-size charge corrections, 11 runs: 1 to 3 s each on 4 vCPUs (AMD EPYC), summing to 22 s.", "Our DFT code, DD-RSH-CAM single point of the perfect supercell for the step to the valence-band top (48 atoms, 1 k-point): 33 s on 16 vCPUs (Intel Xeon).", "Our DFT code, DD-RSH-CAM single point with band edges for the step to the valence-band top (12 atoms, 72 k-points): 68 s on 16 vCPUs (Intel Xeon).", "Its runs, timed or not, include those on the perfect crystal, and the semilocal search for the defect's structures."]}}